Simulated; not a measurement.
{"formula": "BaCuTeF", "space_group": "P4/nmm", "property": "band gap under pressure", "method": {"name": "r²SCAN, from cells of slightly less and more volume with the shape and atoms relaxed, at 0 K", "program": "dft", "known_error": "In our tests of r²SCAN on nine mostly stiff crystals without moments, the gap's dE/d ln V was on average 1.0 eV from the measured one and its dE/dP 7 meV per GPa, though a soft crystal's error per GPa can be many times that."}, "notes": ["The slopes leave out spin–orbit coupling, which can change them.", "The remaining notes are on the crystal's structure and ground state.", "r²SCAN puts Cu's and Ag's filled d levels too high, so such a compound's gap is typically 0.6 to 1.1 eV too narrow, and can close.", "With spin–orbit coupling a gap in r²SCAN is usually too narrow, so it needn't be nearer the real one than the gap without."], "caution": "Some of these results are doubtful; see the notes after them.", "structure": {"origin_choice": 2, "cell": {"a": 4.422, "c": 9.415}, "sites": [["Ba", "2c", 0.25, 0.25, 0.3433], ["Cu", "2a", 0.75, 0.25, 0], ["Te", "2c", 0.25, 0.25, 0.8401], ["F", "2b", 0.75, 0.25, 0.5]], "relaxed_in": "r²SCAN", "starting_structure": "a calculated one from the Materials Project"}, "values": {"gap_slope_with_pressure_meV_per_GPa": -31.2, "gap_slope_with_log_volume_eV": 1.57, "least_direct_gap_slope_with_log_volume_eV": 1.57, "hydrostatic_bulk_modulus_GPa": 50.5}, "ground_state": {"method": "r²SCAN", "program": "dft", "energy_above_hull_meV_per_atom": 0, "band_gap_eV": 1.23, "band_gap_with_spin_orbit_eV": 1.07, "magnetic_order": "none"}, "notes_on_the_results": {"notes": ["With 2% less and more volume (steps of 0.02 in ln V), and the shape and atoms relaxed, the pressure changes by +1.05 and −0.97 GPa, which is a bulk modulus of 50.5 GPa. Each 1% of volume changes a by 0.21% and c by 0.57%.", "The r²SCAN gap changes by −33 meV when squeezed and by +30 meV when stretched, so dE/d ln V is 1.57 eV and dE/dP is −31.2 meV per GPa.", "The gap stays direct, so the least direct gap has nearly the same slope.", "Its elastic constants didn't settle whether the structure is mechanically stable, and these results are for it with its symmetry kept."]}, "run_times": {"this_property": ["r²SCAN relaxation in a fixed cell, 7 runs (8 atoms, 196 k-points): from 13 s to 19 s (both of those: 2 steps) on 4 vCPUs (AMD EPYC), summing to 1.9 min.", "r²SCAN single point with band energies, 3 runs (8 atoms, 75 k-points, bands at 30 k-points): 9 to 11 s each on 4 vCPUs (AMD EPYC), summing to 30 s.", "Together these used 9.6 vCPU-minutes."]}}